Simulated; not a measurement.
{"formula": "La21Mn8C12Sb7", "space_group": "Fm-3m", "property": "magnetic ground state among collinear orders", "method": {"name": "r²SCAN", "program": "dft", "known_error": "On metals of V to Ni other than oxides and halides in our tests, it told rightly whether a magnet has a net moment or is an antiferromagnet in 82 of 96, made strong magnets' net moments 14% too large on average, and gave moments to 13 of 22 that have no magnetic order. Its competing phases and elements may have used any of our builds. Put on one zero, their energies agreed within 0.13 meV per atom in nine of ten, but about one magnetic run in fifty ended in another state."}, "notes": ["The moments are spins alone, and a site's is that within a sphere whose radius is about 0.4 of its atom's shortest bond.", "The values with spin–orbit coupling rest on a further run, with no atom moved and the spins started along c. All the others leave it out.", "Plain r²SCAN's moments in the antiferromagnetic metals that we tested were about right where the measured ones are large, but 1 to 2 μB too high where those are about 2 μB or less. Plain r²SCAN also gives moments, small or large, to many metals that have no magnetic order."], "caution": "Some of these results are doubtful; see the notes after them.", "values": {"magnetic_order": "antiferromagnetic", "kind_of_order_is_decided_in_this_method": true, "net_moment_μB_per_formula_unit": 0.0, "site_moments_μB": {"Mn": [2.38, -2.38], "C": [0.18, -0.18, 0.0]}, "with_spin_orbit": {"sizes_of_spin_moments_μB": {"Mn": 2.38, "C": {"from": 0.0, "to": 0.18}}}, "without_it_on_the_same_k_points": {"sizes_of_spin_moments_μB": {"Mn": 2.39, "C": {"from": 0.0, "to": 0.18}}}, "list_of_orders": [{"order": "parallel spins", "energy_meV_per_magnetic_atom": 0}, {"order": "spins opposed in none of the Mn–Mn pairs at 2.71 Å and 1/3 at 6.35 Å", "energy_meV_per_magnetic_atom": 11.3}, {"order": "spins opposed in none of the Mn–Mn pairs at 2.71 Å and 2/3 at 6.35 Å", "energy_meV_per_magnetic_atom": 13.7}, {"order": "the ground state's order (spins opposed in 2/3 of the Mn–Mn pairs at 2.71 Å and 1/3 at 6.35 Å)", "energy_meV_per_magnetic_atom": 28}]}, "structure": {"cell": {"a": 16.609}, "sites": [["La", "4a", 0, 0, 0], ["La", "32f", 0.1369, 0.1369, 0.1369], ["La", "48i", 0.5, 0.1702, 0.1702], ["Mn", "32f", 0.3065, 0.3065, 0.3065], ["C", "48g", 0.1043, 0.25, 0.25], ["Sb", "4b", 0.5, 0.5, 0.5], ["Sb", "24e", 0.2065, 0, 0]], "relaxed_in": "r²SCAN", "starting_structure": "a measured one from the Crystallography Open Database"}, "ground_state": {"method": "r²SCAN", "program": "dft", "energy_above_hull_meV_per_atom": 0}, "notes_on_the_results": {"notes": ["By their coarse meshes of k-points, the list's energies can be several meV off.", "Spins are opposed in 2/3 of the Mn–Mn pairs at 2.65 Å. The spins form alternating (100) layers, 1.9 to 6.4 Å apart.", "This is the lowest state found from 17 collinear starts. The list's distances and energies, per Mn, are from rougher runs with fewer k-points, on the structure relaxed from parallel spins. With the two compared states relaxed and with the full k-points, this state lies 23 meV per Mn below parallel spins. The list leaves out further states, from +33 up.", "In its magnetic order, a distortion strains the crystal by up to 0.3% and shifts atoms by up to 0.04 Å, which is averaged out in the structure that is given."]}}